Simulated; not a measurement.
{"molecule": "Ag(NH3)", "what": "How amminesilver ionises, takes up an electron and breaks into ions, in the gas", "formula": "H3AgN", "ligands": {"NH3": "ammine"}, "about": "Each species is calculated as one molecule in vacuum, in its lowest form found. Molecules are chosen to fill series, and some have never been made.", "series": ["The ions of M(NH3), in the gas", "The ions of AgL (L neutral), in the gas", "Ions by the loss of NH3 from M(NH3), in the gas", "Ions by the loss of L from AgL (L neutral), in the gas"], "method": {"program": "PySCF 2.15.1, with density fitting. Our own code converges most of its orbitals, by direct minimisation, moves the atoms, and does some of its sums in a faster order.", "structures": "Relaxed in ωB97X-D3(BJ) and def2-TZVP (def2-SVP on C and H past 12 atoms), with core potentials beyond Kr, and with diffuse s and p functions for an anion. Differences of its forces gave the harmonic vibrations. Hirshfeld's charges and spins rest on spherical, spin-restricted Hartree–Fock atoms in their ground configurations, with fractional fillings.", "search": "A neutral's shapes, conformers and spins were searched with the learned potential OrbMol-v2, and then with DFT. Each ion was relaxed in its likely spins, first in def2-SVP, from the neutral's structure, from forms that the potential proposed and, with up to 8 atoms, from stretched and bent ones. It's the lowest form that any start reached, even if its bonds changed. Other isomers weren't searched for, and may lie lower. For Ag(NH3), a low form with other bonds that the search had passed over was then tried in ωB97M-V. Whatever its spin, such a further form is given only if, with the shared terms, it's over 0.05 eV below the first in ωB97M-V, and below it in another functional too.", "energies": "Differences of single points on those structures, with all electrons and scalar relativity (X2C), in x2c-TZVPPall with diffuse s, p and d functions (on H, x2c-TZVPall with a diffuse s). Each electronic state is the lowest found in ωB97X-D3(BJ), and the other methods start from it. Open shells are unrestricted, and so is a singlet where that was found to lower it. The main method is ωB97M-V, whose VV10 term is added after convergence, and B2GP-PLYP is a double hybrid. Each species has the spin that is lowest in ωB97M-V, unless all three other functionals put another lower. PBE0, and r²SCAN more so, tend to spread a hole or an extra electron too widely, which makes such ions too stable. An anion counts only if it holds its electron, in ωB97M-V and at its own structure, since the energy of one that doesn't depends on the basis.", "CCSD(T)": "On BHandHLYP's determinant of the same state, in x2c-QZVPPall with diffuse s to f functions (on H, x2c-TZVPPall with diffuse s and p). The empty orbitals are cut to the natural ones with fillings over about 10⁻⁴, and MP2 adds the rest. The valence is correlated, with the outer core of groups 1 to 12 and the filled d shell of groups 13 and 14. It isn't extrapolated to a complete basis.", "shared_terms": "Every method's value includes the same spin–orbit shift, from two-component X2C with Boettger's screening, in a split-valence basis, with 30% exact and 70% non-collinear Slater exchange, whose spin part is scaled where a transition metal's spin would otherwise change. In tests that scaling itself lowered a state by up to 0.14 eV (2% of an ionisation energy), and which states had it isn't recorded. The shift can also miss much of a degenerate level's lowering, which matters most in small radicals of heavy metals. Adiabatic values and thresholds are for 0 K, with the same unscaled zero-point energies. Vertical ones have none. An affinity is positive where the anion lies below the neutral.", "neutrals_whose_search_was_refined_in_PBE0-D3(BJ)_in_dft": ["NH3"]}, "checks_against_measurements": ["On 24 measured vertical ionisation energies of transition metals' compounds (d⁰ and d¹⁰ halides and oxides, metallocenes and two carbonyls), ωB97M-V is off by a mean of 0.22 eV (2.3%), which passes the limit of 5% that was set beforehand, as do its trends. It had no case like this one, so this counts as unchecked.", "On 23 measured adiabatic ionisation energies of transition metals' compounds (small oxides, carbonyls, Cp compounds and three monofluorides), ωB97M-V is off by a mean of 0.22 eV (2.9%), which passes the limit of 5% that was set beforehand, as do its trends. It had no case like this one, so this counts as unchecked.", "On 36 measured adiabatic electron affinities of transition metals' compounds (mostly oxides and carbonyls, with only two halides), ωB97M-V is off by a mean of 0.20 eV (9.8%), which passes the limit of 12% that was set beforehand, as do its trends. It had no case like this one, so this counts as unchecked.", "On 14 measured vertical detachment energies (two thirds of them of metal halides' closed-shell anions), ωB97M-V is off by a mean of 0.13 eV (2.7%), but that is too few to judge. It gave no value for 1 more. Its mean signed error is -2.0%, and its largest is 0.22 eV. Its differences between related molecules are 17% off, and 5 of the 5 that are clearly not zero have the right sign. The other methods' mean errors are PBE0-D3(BJ) 11.1% on 14, r²SCAN-D4 15.0% on 14, B2GP-PLYP-D3(BJ) 5.4% on 14, CCSD(T) 1.2% on 14.", "On 16 measured thresholds of dissociative ionisation (of halomethanes, three hydrides and three carbonyls), ωB97M-V is off by a mean of 0.25 eV (2.1%), which passes the limit of 3% that was set beforehand, as do its trends. It had no case like this one, so this counts as unchecked.", "Vertical affinities and the other thresholds have no check of their own."], "check_of_the_search": "120 of these molecules, of up to 25 atoms, were drawn at random and calculated again from other starts, with twice the search. Of 63 main-group ones, 59 kept their ionisation energies and adiabatic affinity within 0.05 eV (about 0.5% of an ionisation energy), and in 1 a value changed by over 0.2 eV or only one search found the ion. Of 57 with a transition metal, 54 kept their ionisation energies and adiabatic affinity within 0.05 eV (about 0.5% of an ionisation energy), and in none a value changed by over 0.2 eV or only one search found the ion.", "check_in_a_second_code": "Psi4 1.11 repeated ωB97M-V's single points for 56 small molecules drawn at random, from its own first guess and with no search for the electronic state. Of 99 adiabatic ionisation energies and affinities, 88 agree within 0.02 eV (about 0.2% of an ionisation energy, or 1% of an affinity), and 9 differ by over 0.1 eV. In 8 of those Psi4's total energies are the higher, as they would be if it stopped in a higher state. The median difference is 0.3 meV. ", "ionisation": {"vertical_ionisation_energy": {"eV": {"ωB97M-V": 5.8, "PBE0-D3(BJ)": 6.07, "r²SCAN-D4": 6.21, "B2GP-PLYP-D3(BJ)": 6.03, "CCSD(T)": 6.05}, "agreement": "They agree on its sign, and span 0.41 eV (7% of ωB97M-V's).", "of_which_eV": {"spin–orbit": 0.0}}, "adiabatic_ionisation_energy": {"eV": {"ωB97M-V": 5.66, "PBE0-D3(BJ)": 5.91, "r²SCAN-D4": 6.03, "B2GP-PLYP-D3(BJ)": 5.86, "CCSD(T)": 5.85}, "agreement": "They agree on its sign, and span 0.37 eV (7% of ωB97M-V's).", "of_which_eV": {"zero-point": 0.06, "spin–orbit": 0.0}}, "the_ion's_relaxation_from_the_neutral's_structure_in_ωB97M-V_eV": -0.19, "the_orbital_that_is_emptied_in_ωB97M-V": {"percent_on": {"Ag 5s": 89, "beyond the free atoms' filled and partly filled shells": 5}, "rms_radius_Å": 2.0, "without_that_electron_it_is_a": "singlet"}}, "attachment": {"vertical_electron_affinity": {"eV": {"ωB97M-V": 0.41, "PBE0-D3(BJ)": 0.51, "r²SCAN-D4": 0.53, "B2GP-PLYP-D3(BJ)": 0.52, "CCSD(T)": 0.64}, "agreement": "They agree on its sign, and span 0.23 eV (56% of ωB97M-V's).", "of_which_eV": {"spin–orbit": 0.0}}, "anion's_vertical_detachment_energy": {"the_ion_is": "loosely held pieces", "eV": {"ωB97M-V": 1.31, "PBE0-D3(BJ)": 1.34, "r²SCAN-D4": 1.42, "B2GP-PLYP-D3(BJ)": 1.37, "CCSD(T)": 1.51}, "agreement": "They agree on its sign, and span 0.20 eV (15% of ωB97M-V's).", "of_which_eV": {"spin–orbit": 0.0}}, "the_extra_electron's_orbital_in_the_relaxed_anion_in_ωB97M-V": {"percent_on": {"Ag 5s": 98}, "rms_radius_Å": 2.4, "without_that_electron_it_is_a": "doublet"}, "notes": ["Ag(NH3)⁻ has 1 stretched or broken Ag–N bond (3.71 Å). Without the long bond, its pieces are Ag (Hirshfeld charge -0.87) and NH3 (Hirshfeld charge -0.12).", "A spectrum is unlikely to show the adiabatic value, since that form is so unlike the neutral, and a barrier may lie between them.", "In the search's def2-SVP, the lowest form with the neutral's bonds is a triplet 2.2 eV higher, which may not be a minimum."]}, "breaking": {"a_threshold_is": "The least energy that an electron has to bring, for two parts at rest in their lowest forms. An ion can appear later than that, since no barrier or rate of breaking is calculated, and attachment happens only at the molecule's resonances, which aren't calculated either. A negative threshold means that the step gives out energy. To break a bond into neutrals or an ion pair, an electron usually has to excite the molecule first, which can take several eV more than the energy given. Only the breaks that are listed were calculated, and another, such as one within a ligand or the loss of H2 or HX, may need less.", "breaks": [{"parts": [{"species": "Ag", "name": "silver atom", "spins": {"Ag": "doublet", "Ag⁺": "singlet", "Ag⁻": "singlet"}, "in_ωB97M-V_eV": {"adiabatic ionisation energy": 7.26, "adiabatic electron affinity": 1.09}}, {"species": "NH3", "name": "ammonia", "spins": {"NH3": "singlet", "NH3⁺": "doublet"}, "in_ωB97M-V_eV": {"adiabatic ionisation energy": 10.12}, "notes": ["No form of NH3⁻ was found that holds its electron and lies less than 1 eV above NH3, in ωB97X-D3(BJ) and without zero-point energy."]}], "thresholds": [{"bond dissociation energy at 0 K": "Ag(NH3) → Ag + NH3", "eV": {"ωB97M-V": 0.24, "PBE0-D3(BJ)": 0.24, "r²SCAN-D4": 0.32, "B2GP-PLYP-D3(BJ)": 0.23, "CCSD(T)": 0.23}, "agreement": "They agree on its sign, and span 0.09 eV (38% of ωB97M-V's).", "of_which_eV": {"zero-point": -0.05, "spin–orbit": 0.0}}, {"dissociative ionisation": "e⁻ + Ag(NH3) → Ag⁺ + NH3 + 2 e⁻", "eV": {"ωB97M-V": 7.5, "PBE0-D3(BJ)": 7.87, "r²SCAN-D4": 8.11, "B2GP-PLYP-D3(BJ)": 7.79, "CCSD(T)": 7.79}, "agreement": "They agree on its sign, and span 0.61 eV (8% of ωB97M-V's).", "of_which_eV": {"zero-point": -0.05, "spin–orbit": 0.0}}, {"dissociative ionisation": "e⁻ + Ag(NH3) → Ag + NH3⁺ + 2 e⁻", "eV": {"ωB97M-V": 10.36, "PBE0-D3(BJ)": 10.26, "r²SCAN-D4": 10.25, "B2GP-PLYP-D3(BJ)": 10.28, "CCSD(T)": 10.37}, "agreement": "They agree on its sign, and span 0.12 eV (1% of ωB97M-V's).", "of_which_eV": {"zero-point": -0.1, "spin–orbit": 0.0}}, {"dissociative attachment": "e⁻ + Ag(NH3) → Ag⁻ + NH3", "eV": {"ωB97M-V": -0.85, "PBE0-D3(BJ)": -0.88, "r²SCAN-D4": -0.9, "B2GP-PLYP-D3(BJ)": -0.92, "CCSD(T)": -1.05}, "of_which_eV": {"zero-point": -0.05, "spin–orbit": 0.0}}, {"ion pair": "e⁻ + Ag(NH3) → Ag⁻ + NH3⁺ + e⁻", "eV": {"ωB97M-V": 9.27, "PBE0-D3(BJ)": 9.14, "r²SCAN-D4": 9.03, "B2GP-PLYP-D3(BJ)": 9.14, "CCSD(T)": 9.09}, "agreement": "They agree on its sign, and span 0.24 eV (3% of ωB97M-V's).", "of_which_eV": {"zero-point": -0.1, "spin–orbit": 0.0}}]}], "notes": ["In ωB97M-V the lowest dissociative ionisation here is e⁻ + Ag(NH3) → Ag⁺ + NH3 + 2 e⁻, at 7.50 eV. It's the lowest in the other methods too."]}, "structures": [{"species": "Ag(NH3)", "spin": "doublet", "⟨S²⟩_in_ωB97M-V": 0.75, "starts_relaxed": {"by the learned potential": 32, "by DFT": 6}, "in_ωB97X-D3(BJ)": {"parts": [{"part": "Ag", "count": 1, "Hirshfeld_charge_e": -0.13, "Hirshfeld_spin": 0.92}, {"part": "NH3", "count": 1, "distances_Å": {"Ag–N": 2.497}, "Hirshfeld_charge_e": 0.13, "Hirshfeld_spin": 0.08}], "zero_point_energy_eV": 0.994, "harmonic_wavenumbers_cm⁻¹": "178 336 336 1079 1665 1665 3506 3634 3634", "atoms_Å": "Ag 0.000 0.000 0.000; N -0.694 1.461 -1.903; H -1.606 1.867 -1.728; H -0.745 0.927 -2.763; H -0.032 2.217 -2.038"}}, {"species": "Ag(NH3)⁺", "spin": "singlet", "starts_relaxed": {"by the learned potential": 14, "by DFT": 3}, "in_ωB97X-D3(BJ)": {"parts": [{"part": "Ag", "count": 1, "Hirshfeld_charge_e": 0.69}, {"part": "NH3", "count": 1, "distances_Å": {"Ag–N": 2.198}, "Hirshfeld_charge_e": 0.31}], "zero_point_energy_eV": 1.05, "harmonic_wavenumbers_cm⁻¹": "363 636 636 1284 1668 1668 3493 3591 3591", "atoms_Å": "Ag 0.000 0.000 0.000; N -0.617 1.287 -1.672; H -1.532 1.702 -1.513; H -0.672 0.771 -2.546; H 0.035 2.054 -1.820"}}, {"species": "Ag(NH3)⁻", "spin": "singlet", "spins_relaxed": ["singlet", "triplet"], "starts_relaxed": {"by the learned potential": 20, "by DFT": 6}, "in_ωB97X-D3(BJ)": {"parts": [{"part": "Ag", "count": 1, "Hirshfeld_charge_e": -0.87}, {"part": "NH3", "count": 1, "distances_Å": {"Ag–N": 3.709}, "Hirshfeld_charge_e": -0.12}], "zero_point_energy_eV": 0.96, "harmonic_wavenumbers_cm⁻¹": "66 131 168 1184 1674 1690 3443 3539 3586", "atoms_Å": "Ag 0.000 0.000 0.000; N -0.328 1.753 -3.253; H 0.060 0.907 -3.662; H -0.735 1.428 -2.374; H 0.480 2.293 -2.955"}}], "run_times": ["search over shapes, conformers and spins, with the learned potential OrbMol-v2 (5 atoms): 20 s on 4 vCPUs (AMD EPYC).", "ωB97X-D3(BJ) relaxations of a neutral species, with its vibrations, and its single points in four functionals and with spin–orbit coupling, and its ions at that structure, its Hartree–Fock orbitals and its dipole in small fields, in PySCF, 3 runs (1 to 5 atoms): 23 to 187 s each on 4 vCPUs (AMD EPYC).", "CCSD(T) in a quadruple-zeta basis, in PySCF, 6 runs (5 atoms): 32 to 166 s each on 8 vCPUs (AMD EPYC).", "search over the ions' shapes, conformers and spins, with the learned potential OrbMol-v2, 2 runs (4 to 5 atoms): 15 to 26 s each on 4 vCPUs (AMD EPYC).", "ωB97X-D3(BJ) relaxations of a cation, with its vibrations, and its single points in four functionals and with spin–orbit coupling, in PySCF, 3 runs (1 to 5 atoms): 18 to 64 s each on 4 vCPUs (AMD EPYC).", "ωB97X-D3(BJ) relaxations of an anion, with its vibrations, and its single points in four functionals and with spin–orbit coupling, in PySCF, 2 runs (1 to 5 atoms): 31 to 144 s each on 4 vCPUs (AMD EPYC).", "ωB97X-D3(BJ) relaxations of a neutral species, with a single point in ωB97M-V, in PySCF (5 atoms): 31 s on 4 vCPUs (AMD EPYC).", "CCSD(T) in a quadruple-zeta basis, in PySCF, 5 runs (1 to 4 atoms): 7 to 39 s each on 4 vCPUs (AMD EPYC).", "ωB97X-D3(BJ) relaxations of an anion, in PySCF (4 atoms): 21 s on 4 vCPUs (AMD EPYC)."]}